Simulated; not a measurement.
{"formula": "Ni2SiO4", "space_group": "Pnma", "property": "lattice thermal conductivity", "of": {"temperature_K": 300}, "method": {"name": "the phonons' Boltzmann equation with three-phonon, four-phonon and isotope scattering but none by spins, and wave-like tunnelling between branches, on forces from r²SCAN+U", "program": "The DFT code, phono3py 4.13 and FourPhonon 1.3, with our own scripts for the force constants", "known_error": "In our test of r²SCAN near 300 K on 44 crystals that are bonded in three dimensions, it lay typically 13% above single crystals' measured values and 50% above polycrystals', and one in ten was off by a factor of 2. None of those was a metal or a magnet, or held hydrogen."}, "notes": ["The crystal is taken as perfectly ordered, and any mixing of its elements on one kind of site, as in a solid solution, would usually lower the conductivity, and greatly if their masses differ widely.", "The conductivity is a mean over directions, for the perfect lattice as it is at 0 K, whether or not that survives to this temperature.", "The force constants were fitted to the forces in 26 randomly displaced supercells, with Born charges found by perturbation theory with PBEsol+U, on the crystal as relaxed in that.", "The strongest bonds set the cubic forces' share, which says little of a loosely held atom.", "The carriers' medians are weighted by the heat that each mode carries, and that of the free path needn't be the product of the other two. These medians follow whichever modes still carry the heat, so more scattering can raise them.", "Branches are counted from the lowest at each wavevector.", "The phonons' mesh has 189 wavevectors, and a listed mode's share of the heat is that of all its equivalent wavevectors together. The modes nearest Γ also stand for the longer waves that the mesh misses, so their shares, and those of the lowest frequencies, depend on the mesh.", "Tunnelling between branches is in the conductivity, and is left out of the shares of the heat and of the medians. Tunnelling isn't calculated again for any figure in grains, with one isotope or without four-phonon scattering.", "The grains' walls are taken to scatter every phonon.", "The heat capacity and the diffusivity too are the vibrations' alone.", "Wavevectors q are in the reciprocal axes of the conventional cell.", "The remaining notes are on the crystal's structure and ground state.", "In our tests on oxides of divalent Mn or Ni, the gap in r²SCAN with a U was mostly too narrow, by up to 1.8 eV.", "r²SCAN+U can choose the wrong magnetic order, or give one to a crystal that really has none."], "structure": {"cell": {"a": 10.14, "b": 5.92, "c": 4.735}, "sites": [["Ni", "4a", 0, 0, 0], ["Ni", "4c", 0.2268, 0.25, 0.4928], ["Si", "4c", 0.4058, 0.25, 0.9267], ["O", "4c", 0.055, 0.25, 0.7171], ["O", "4c", 0.4065, 0.25, 0.2682], ["O", "8d", 0.163, 0.5301, 0.2744]], "relaxed_in": "r²SCAN+U (U = 2.4 eV on Ni)", "starting_structure": "a measured one from the Crystallography Open Database"}, "values": {"conductivity_W_per_m_K": 12, "conductivity_by_axis_W_per_m_K": {"a": 8.7, "b": 13, "c": 16}, "isotopically_pure_conductivity_W_per_m_K": 13, "conductivity_in_100_nm_grains_W_per_m_K": 7.1, "lattice_thermal_diffusivity_mm2_per_s": 4.3, "isochoric_heat_capacity_MJ_per_m3_K": 2.86, "heat_carriers": {"median_free_path_nm": 60, "median_speed_km_per_s": 3.9, "median_lifetime_ps": 14, "percent_of_heat_capacity_that_carries_half_the_heat": 0.73}, "frequency_below_which_heat_is_carried_cm-1": {"50%": 77, "90%": 169}, "percent_of_heat_by_frequency_cm-1": {"0 to 50": 15, "50 to 75": 33, "75 to 100": 14, "100 to 125": 14, "125 to 150": 9, "150 to 175": 4, "175 to 200": 3, "200 to 225": 1, "over 225": 5}, "percent_of_heat_by_branch": {"1": 21, "2": 31, "3": 22, "4": 6, "5": 6, "6": 2, "7 to 84": 14}, "modes_that_carry_the_most_heat": [{"branch": 3, "at": "q = (0, 0, 1/9)", "equivalent_wavevectors": 2, "frequency_cm-1": 65, "speed_km_per_s": 8.1, "lifetime_ps": 64, "percent_of_heat": 8.0}, {"branch": 2, "at": "q = (0, 1/7, 1/9)", "equivalent_wavevectors": 4, "frequency_cm-1": 47, "speed_km_per_s": 4.2, "lifetime_ps": 82, "percent_of_heat": 5.1}, {"branch": 2, "at": "q = (1/3, 0, 1/9)", "equivalent_wavevectors": 4, "frequency_cm-1": 55, "speed_km_per_s": 4.0, "lifetime_ps": 68, "percent_of_heat": 5.0}, {"branch": 3, "at": "q = (0, 1/7, 0)", "equivalent_wavevectors": 2, "frequency_cm-1": 57, "speed_km_per_s": 7.0, "lifetime_ps": 40, "percent_of_heat": 3.9}, {"branch": 2, "at": "q = (1/3, 1/7, 1/9)", "equivalent_wavevectors": 8, "frequency_cm-1": 65, "speed_km_per_s": 4.0, "lifetime_ps": 24, "percent_of_heat": 2.8}, {"branch": 3, "at": "q = (1/3, 0, 0)", "equivalent_wavevectors": 2, "frequency_cm-1": 74, "speed_km_per_s": 6.2, "lifetime_ps": 23, "percent_of_heat": 2.7}, {"branch": 3, "at": "q = (0, 1/7, 1/9)", "equivalent_wavevectors": 4, "frequency_cm-1": 85, "speed_km_per_s": 7.4, "lifetime_ps": 11, "percent_of_heat": 2.2}, {"branch": 1, "at": "q = (1/3, 1/7, 1/9)", "equivalent_wavevectors": 8, "frequency_cm-1": 60, "speed_km_per_s": 3.8, "lifetime_ps": 20, "percent_of_heat": 2.2}], "heat_capacity_weighted_anharmonic_linewidth_percent_of_frequency": 1.3, "cubic_forces_at_classical_thermal_displacements_percent_of_harmonic": 14, "four_phonon_percent_of_heat_carrying_phonons_scattering": 3, "tunnelling_percent_of_conductivity": 3}, "ground_state": {"method": "r²SCAN+U", "program": "dft", "energy_above_hull_meV_per_atom": 0, "magnetic_order": "antiferromagnetic"}, "notes_on_the_results": {"notes": ["The forces are those of the antiferromagnetic state that was calculated, at 0 K. Its spins then have less symmetry than the crystal, so the fit averages the force constants over their domains, and misses the harmonic forces by 0.4%. Heat that the spins carry is left out, and so is their scattering of phonons. That scattering would lower the lattice's part, above all where the spins are disordered. In our test at 300 K, MnF₂, MnO and MnTe, and NiO and Fe₂O₃ with a U, came out at 0.7 to 1.4 times their measured conductivities, but Cr₂O₃ at 3.4 times.", "The conductivity would be 3% higher without four-phonon scattering, and unchanged in the relaxation-time approximation.", "Our own correction for the longest sound waves, which phono3py's mesh samples poorly, gives 17% of the conductivity.", "A separate calculation of its harmonic spectrum, by frozen waves, found no imaginary mode at its own wavevectors."]}, "run_times": {"this_property": ["Drawing of randomly displaced supercells: 4 s on 4 vCPUs (AMD EPYC).", "r²SCAN+U single point, 30 runs (spin-polarised): from 42 s (168 atoms, 2 k-points) to 4.0 min (280 atoms, 4 k-points) on 16 vCPUs, summing to 56 min.", "PBEsol+U single point (56 atoms, 16 k-points, spin-polarised): 32 s on 4 vCPUs (AMD EPYC).", "PBEsol+U single point (56 atoms, 72 k-points, spin-polarised): 33 s on 16 vCPUs (AMD EPYC).", "PBEsol+U relaxation (56 atoms, 16 k-points, spin-polarised, 5 steps): 23 s on 16 vCPUs (AMD EPYC).", "PBEsol+U single point with band energies, 2 runs (56 atoms, 72 k-points, spin-polarised): 88 s (bands at 31 k-points) and 1.9 min (bands at 55 k-points) on 16 vCPUs (AMD EPYC).", "PBEsol+U DFPT permittivity and Born charges with their ground state (56 atoms, 16 k-points, 96-point k-mesh for the field's response in a reduced basis, spin-polarised): 11 min on 32 vCPUs (AMD EPYC).", "phono3py and FourPhonon, phonon Boltzmann transport with three-phonon scattering and randomly sampled four-phonon processes, after a fit of force constants to given forces (28 atoms, 189 three-phonon q-points): 7.3 min on 16 vCPUs (AMD EPYC).", "Together these used 24 vCPU-hours."]}}